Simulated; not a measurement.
{"formula": "In3PaF8", "space_group": "Pm-3m", "property": "relaxed structure and formation energy", "method": {"name": "r²SCAN", "program": "dft", "known_error": "On compounds of Pa to Cm in our tests, with or without rVV10, it missed over 50 measured formation enthalpies by 0.07 to 0.08 eV per atom and 147 volumes by 2.2% on average. Its competing phases and elements may have used any of our builds. Put on one zero, their energies agreed within 0.13 meV per atom in nine of ten, but about one magnetic run in fifty ended in another state."}, "notes": ["A learned potential took the relaxation's first steps, and DFT finished it. No distortion of lower symmetry was looked for, except any that an order of spins or orbitals brings, so the crystal may be unstable against one.", "The values with spin–orbit coupling rest on a further run, with no atom moved. All the others leave it out. With Pa to Cm we haven't tested the coupling's effect on the formation energy against measurement, and it can differ much between functionals and between programs.", "The hull is built from a list of measured and predicted phases of these elements, in the same method. Most of those were relaxed by a learned potential and then loosely by DFT, which in a few left the potential's cell as it was.", "In our tests the cohesive energies of Th to Cm missed by up to 1 eV per atom.", "Our list of phases has no other structure of this formula, so none was compared.", "Few compounds of Pa have been made, so a missing competing phase is likelier than usual.", "Protactinium has no stable isotope, so this crystal is radioactive.", "Where empty 5f levels set the gap, that in r²SCAN can be far narrower than a hybrid functional's, and we haven't tested it against measurement.", "With spin–orbit coupling a gap in r²SCAN is usually too narrow, so it needn't be nearer the real one than the gap without."], "structure": {"cell": {"a": 6.091}, "sites": [["In", "3c", 0, 0.5, 0.5], ["Pa", "1a", 0, 0, 0], ["F", "8g", 0.2105, 0.2105, 0.2105]], "relaxed_in": "r²SCAN", "before_relaxation": {"source": "a calculated one from the Alexandria database", "space_group": "Pm-3m", "cell": {"a": 6.17}, "sites": [["In", "3c", 0, 0.5, 0.5], ["Pa", "1a", 0, 0, 0], ["F", "8g", 0.2095, 0.2095, 0.2095]]}}, "values": {"formation_energy_eV_per_atom": -2.918, "energy_above_hull_meV_per_atom": 67, "cohesive_energy_eV_per_atom": 4.63, "band_gap_eV": 2.29, "gap_is_direct": false, "least_direct_gap_eV": 2.34, "density_g_per_cm3": 5.35, "volume_Å3_per_atom": 18.83, "magnetic_order": "none", "formation_energy_with_spin_orbit_eV_per_atom": -2.922, "band_gap_with_spin_orbit_eV": 2.15, "least_direct_gap_with_spin_orbit_eV": 2.2, "dimensions_of_bonding": 3, "is_polar": false, "nearest_neighbours_Å": {"Pa–F": 2.22, "In–F": 2.8}, "neighbours": {"In": "8 F at 2.80 Å [distorted InF₈ cube]", "Pa": "8 F at 2.22 Å [PaF₈ cube]", "F": "1 Pa at 2.22 Å and 3 In at 2.80 Å"}, "lowest_mixture_of_other_formulas": [{"formula": "Pa2F9", "space_group": "I-43m", "share_of_atoms": 0.458, "formation_energy_eV_per_atom": -4.128, "structure_is_by_analogy": true}, {"formula": "InF2", "space_group": "C2/c", "share_of_atoms": 0.438, "formation_energy_eV_per_atom": -2.498, "structure_is_from": "Alexandria"}, {"formula": "In", "share_of_atoms": 0.104}], "energy_above_that_mixture_meV_per_atom": 67}, "notes_on_the_results": {"notes": ["Through its 8 F, In shares edges with 8 In and 4 Pa. Through its 8 F, Pa shares edges with 12 In.", "The formation energy is relative to tetragonal In, tetragonal Pa and F₂ molecules.", "No moments survive from a start with parallel spins.", "The band gap is indirect, from X to R. The least direct gap lies at R."]}, "run_times": {"relaxation_and_ground_state": ["The learned potential PET-MAD, first guess at the structure, which DFT may not use (12 atoms): 8 s on 4 vCPUs (AMD EPYC).", "r²SCAN single point, 2 runs (12 atoms): 8 s (32 k-points) and 14 s (54 k-points, spin-polarised) on 4 vCPUs (Intel Xeon).", "r²SCAN relaxation (12 atoms, 54 k-points, 5 steps): 17 s on 4 vCPUs (Intel Xeon).", "r²SCAN relaxation (12 atoms, 256 k-points, 2 steps): 3 s on 16 vCPUs (AMD EPYC).", "r²SCAN single point with band energies, 2 runs (12 atoms, 54 k-points): 8 s (bands at 6 k-points) and 11 s (bands at 19 k-points) on 4 vCPUs (Intel Xeon).", "r²SCAN+SOC single point with band energies (12 atoms, 32 k-points, bands at 7 k-points): 16 s on 4 vCPUs (Intel Xeon).", "r²SCAN+SOC single point with band energies (12 atoms, 32 k-points, with a search for the band edges over many further k-points): 10 s on 16 vCPUs (Intel Xeon).", "Together these used 8.9 vCPU-minutes."]}}